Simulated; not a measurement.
{"formula": "YMn3Ge2", "space_group": "P6_3/mmc", "property": "relaxed structure and formation energy", "method": {"name": "r²SCAN", "program": "dft", "known_error": "On magnetic metals in our tests, it missed measured formation enthalpies by 0.08 eV per atom and volumes by 2% on average. Its competing phases and elements may have used any of our builds. Put on one zero, their energies agreed within 0.13 meV per atom in nine of ten, but about one magnetic run in fifty ended in another state."}, "notes": ["A learned potential took the relaxation's first steps, and DFT finished it. No distortion of lower symmetry was looked for, except any that an order of spins or orbitals brings, so the crystal may be unstable against one.", "The hull is built from a list of measured and predicted phases of these elements, in the same method. Most of those were relaxed by a learned potential and then loosely by DFT, which in a few left the potential's cell as it was.", "In our tests the cohesive energies of 22 transition metals missed by 0.4 eV per atom on average, and a compound carries its elements' errors in proportion.", "The states at the Fermi level are averaged over about 0.1 eV.", "A label such as Mn1 counts that element's sites, in the structure's order.", "The formation energy is relative to hcp Y (ferromagnetic in r²SCAN, unlike the real metal; the moments lower that metal by about 40 meV per Y atom), antiferromagnetic δ-Mn (lower in r²SCAN than its usual form) and diamond Ge.", "Our list of phases has no other structure of this formula, so none was compared.", "r²SCAN can give a metal moments that are too large, or that the real one lacks, and can choose the wrong order.", "r²SCAN's large moments on Mn made several metals' volumes over 5% too large in our tests."], "values": {"formation_energy_eV_per_atom": -0.461, "energy_above_hull_meV_per_atom": 28, "cohesive_energy_eV_per_atom": 4.06, "band_gap_eV": 0.0, "states_at_fermi_level_per_eV_per_atom": 0.51, "unenhanced_sommerfeld_coefficient_mJ_per_K2_per_mol_of_atoms": 1.2, "density_g_per_cm3": 6.25, "volume_Å3_per_atom": 17.66, "magnetic_order": "ferrimagnetic", "kind_of_order_is_decided_in_this_method": true, "net_moment_μB_per_formula_unit": 2.87, "dimensions_of_bonding": 3, "is_polar": false, "nearest_neighbours_Å": {"Mn–Ge": 2.51, "Mn–Mn": 2.66, "Y–Ge": 3.03}, "neighbours": {"Y": "6 Ge at 3.03 Å and 8 Mn (6 at 3.41 and 2 at 3.42 Å)", "Mn1": "6 Mn at 2.66 Å, 6 Ge at 2.93 Å and 2 Y at 3.42 Å", "Mn2": "4 Ge (3 at 2.51 and 1 at 2.68 Å), 3 Mn at 2.66 Å and 3 Y at 3.41 Å [3 more Mn at 3.22 Å]", "Ge": "7 Mn (3 at 2.51, 1 at 2.68 and 3 at 2.93 Å) and 3 Y at 3.03 Å"}, "shortest_distances_of_other_pairs_Å": {"Ge–Ge": 3.58}, "lowest_mixture_of_other_formulas": [{"formula": "YMn2Ge2", "space_group": "I4/mmm", "share_of_atoms": 0.833, "formation_energy_eV_per_atom": -0.588, "structure_is_from": "the Materials Project"}, {"formula": "Mn", "share_of_atoms": 0.167}], "energy_above_that_mixture_meV_per_atom": 28}, "structure": {"cell": {"a": 4.228, "c": 13.688}, "sites": [["Y", "2b", 0, 0, 0.25], ["Mn", "2a", 0, 0, 0], ["Mn", "4f", "1/3", "2/3", 0.0765], ["Ge", "4f", "1/3", "2/3", 0.6191]], "relaxed_in": "r²SCAN", "before_relaxation": {"source": "a calculated one from the Alexandria database", "space_group": "P6_3/mmc", "cell": {"a": 4.066, "c": 13.464}, "sites": [["Y", "2b", 0, 0, 0.25], ["Mn", "2a", 0, 0, 0], ["Mn", "4f", "1/3", "2/3", 0.0627], ["Ge", "4f", "1/3", "2/3", 0.6176]]}}, "run_times": {"relaxation_and_ground_state": ["The learned potential PET-OMat, first guess at the structure, which DFT may not use (12 atoms): 8 s on 4 vCPUs (Intel Xeon).", "r²SCAN single point, 12 runs (12 atoms, spin-polarised): from 18 s to 42 s (both of those: 300 k-points, light settings) on 4 vCPUs (Intel Xeon), summing to 5.3 min.", "r²SCAN single point, 19 runs (spin-polarised): from 10 s (12 atoms, 300 k-points, light settings) to 49 s (24 atoms, 150 k-points, light settings) on 16 vCPUs (Intel Xeon), summing to 7.9 min.", "r²SCAN relaxation, 5 runs (spin-polarised): from 20 s (12 atoms, 243 k-points, 7 steps) to 1.7 min (24 atoms, 135 k-points, 7 steps) on 16 vCPUs (Intel Xeon), summing to 3.6 min.", "r²SCAN single point with band energies (12 atoms, 576 k-points, bands at 108 k-points, spin-polarised): 42 s on 16 vCPUs (Intel Xeon).", "Together these used 3.6 vCPU-hours."]}}